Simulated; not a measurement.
{"formula": "Li2AgZnF8", "space_group": "Cmmm", "property": "electric field gradients and quadrupole couplings", "method": {"name": "r²SCAN", "program": "dft", "known_error": "In our tests on 74 crystals, none a known magnet or with a U, 83 quadrupole couplings lay typically 10% from the measured ones, but small ones can be far off, and in four salts with nearly degenerate d orbitals Fe's Mössbauer splittings were mostly 1.6 to 3 times too large."}, "notes": ["The gradients are for atoms at rest. Vzz is the tensor's principal value of largest size. A coupling is the size of eQVzz/h, for the isotope's tabulated quadrupole moment Q (Stone, IAEA, INDC(NDS)-0833, 2021). A site's number counts its element's sites in the structure's order.", "The gradients are those of the magnetic state, whose order, uneven filling of the orbitals or slight distortion can give a site a gradient or an asymmetry that the structure's symmetry forbids. Where it makes a site's atoms differ, the largest is given. An NQR line leaves out the hyperfine field of that order, which would split it.", "The remaining notes are on the crystal's structure and ground state.", "Without a U, r²SCAN can turn an insulating oxide or halide with moments into a metal.", "r²SCAN can give a metal moments that are too large, or that the real one lacks, and can choose the wrong order."], "caution": "Some of these results are doubtful; see the notes after them.", "values": {"sites": {"Li": {"Vzz_1e21_V_per_m2": -0.03}, "Ag": {"Vzz_1e21_V_per_m2": 9.18, "asymmetry": 0.27}, "Zn": {"Vzz_1e21_V_per_m2": -4.59, "asymmetry": 0.83, "Vzz_axis": "along a (towards a neighbouring F)", "isotope": "67Zn", "quadrupole_coupling_size_MHz": 13.5, "highest_NQR_line_MHz": 3.68}, "F1": {"Vzz_1e21_V_per_m2": 24.6, "asymmetry": 0.13}, "F2": {"Vzz_1e21_V_per_m2": 10.5, "asymmetry": 0.23}, "F3": {"Vzz_1e21_V_per_m2": 15.8, "asymmetry": 0.62}}}, "structure": {"cell": {"a": 6.315, "b": 6.639, "c": 6.375}, "sites": [["Li", "4k", 0, 0, 0.2721], ["Ag", "2b", 0.5, 0, 0], ["Zn", "2c", 0.5, 0, 0.5], ["F", "4g", 0.1938, 0, 0], ["F", "4h", 0.2014, 0, 0.5], ["F", "8n", 0, 0.3031, 0.2477]], "relaxed_in": "r²SCAN", "starting_structure": "a calculated one from the Alexandria database"}, "ground_state": {"method": "r²SCAN", "program": "dft", "energy_above_hull_meV_per_atom": 28, "magnetic_order": "ferromagnetic", "kind_of_order_is_decided_in_this_method": false}, "notes_on_the_results": {"notes": ["At Li, Ag, F1, F2 and F3, a coarser mesh of k-points may change the gradient by up to a quarter, or by 0.04 × 10²¹ V/m² where it is small.", "At Li the asymmetry comes out as 0.86, and 7Li's coupling and highest NQR line as 0.027 and 0.015 MHz. Only Vzz is given as a value, and it shows only that the gradient is near zero, since in a metal so small a one may be mostly the k-mesh's noise.", "Where the asymmetry is near 1, Vzz's sign and axis say little.", "The remaining notes are on the crystal's structure and ground state.", "The crystal's relaxation began in space group C2/m with 12 atoms in the primitive cell, and ended within 0.03 Å of the higher symmetry of space group Cmmm.", "The magnetic order is undecided, since the lowest states are too close to rank with confidence."]}, "run_times": {"this_property": ["r²SCAN single point with electric field gradients, 2 runs (12 atoms, spin-polarised): 78 s (640 k-points) and 1.7 min (1,372 k-points) on 16 vCPUs (Intel Xeon)."]}}